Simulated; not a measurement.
{"formula": "Sc4MgZnAl2", "space_group": "R-3m", "property": "Bader charges", "method": {"name": "r²SCAN, with Bader's analysis of the density", "program": "our DFT code", "known_error": "In our tests on over 100 crystals, our DFT code's and VASP's mean charges of an element differed by 0.01 e in the median, and by about 0.3 e at most, in perchlorates, where our DFT code's match a calculation with all the electrons."}, "notes": ["Sites are numbered by element in the order of the structure's list, and are given only where an element's atoms differ by 0.05 e or more.", "A Bader charge is not an oxidation state: in a salt it's usually smaller, and in an alloy it also counts how the atoms share the space.", "Our own script averages the atoms' charges, and gives any maximum of the density on a bond between two like atoms of a non-metal or metalloid to those atoms.", "Electrons between the atoms, as in an electride, count as an atom's unless the density has a maximum there."], "values": {"mean_charges_e": {"Sc": 1.29, "Mg": 1.26, "Zn": -1.39, "Al": -2.51}, "charges_of_unlike_sites_e": {"Sc1": 1.34, "Sc2": 1.24}, "mean_basin_volumes_Å3": {"Sc": 13.4, "Mg": 8.2, "Zn": 24.9, "Al": 36.1}}, "structure": {"cell": {"a": 4.824, "c": 23.652}, "sites": [["Sc", "6c", 0, 0, 0.1294], ["Sc", "6c", 0, 0, 0.3802], ["Mg", "3a", 0, 0, 0], ["Zn", "3b", 0, 0, 0.5], ["Al", "6c", 0, 0, 0.2546]], "relaxed_in": "r²SCAN", "starting_structure": "a calculated one from the Alexandria database"}, "ground_state": {"method": "r²SCAN", "program": "our DFT code", "energy_above_hull_meV_per_atom": 0, "magnetic_order": "none"}, "run_times": {"this_property": ["Our DFT code, r²SCAN single point with Bader charges (8 atoms, 500 k-points): 18 s on 4 vCPUs (AMD EPYC)."]}}